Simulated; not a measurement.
{"series": "insertion in a surface bond, as the crystal changes (reaction: AlCH₃(g) + H* → AlH(CH₃)*; face: (000-1); cover of the other sites: H)", "what_changes": "the crystal", "about": "These values are gathered from the members' own records, and the series may have further members that aren't given here. A pair of members is compared in the methods that have both. The methods disagree on it if two put it in opposite orders, each by more than any stated margin, and it's otherwise too close to tell if one is within that margin. Signs are counted likewise. A percentage is null where the mean size is within the margin. Agreement between methods doesn't show that they're right.", "quantities": [{"quantity": "the barrier from the lowest earlier minimum on the surface to the saddle, in eV", "methods_and_checks": [{"for": ["4H-SiC, at a surface C atom"], "about": "Plane-wave PAW DFT on slabs in the DFT code, with no zero-point terms. A learned potential proposed the structures, r²SCAN+rVV10 converged them, and any other method is a single point on those. This sort of step hasn't been checked against measurements. Where 17 of our saddles' energies from the gas were set against experiments, mostly for small molecules on silicon and metals, r²SCAN+rVV10 was off by 0.38 eV on average (70% of their mean size), and too low in 16. On the same structures the error was 0.30 eV (55%) in rev-vdW-DF2, 0.28 eV (51%) in RPBE. RPBE has no dispersion term, so can put a state that dispersion binds, as it does a large adsorbed molecule, far too high. The methods' agreement is therefore also counted without it. A value “on a cluster” is a hybrid's on the slab, corrected to the named method on a cluster that is cut from it, and so isn't independent of that hybrid's."}, {"for": ["GaN, at a surface N atom, with one top atom in four uncovered", "InN, at a surface N atom, with one top atom in four uncovered"], "about": "Plane-wave PAW DFT on slabs in the DFT code, with no zero-point terms. A learned potential proposed the structures, r²SCAN+rVV10 converged them, and any other method is a single point on those. This sort of step hasn't been checked against measurements. Where 17 of our saddles' energies from the gas were set against experiments, mostly for small molecules on silicon and metals, r²SCAN+rVV10 was off by 0.38 eV on average (70% of their mean size), and too low in 16. On the same structures the error was 0.30 eV (55%) in rev-vdW-DF2, 0.28 eV (51%) in RPBE. RPBE has no dispersion term, so can put a state that dispersion binds, as it does a large adsorbed molecule, far too high. The methods' agreement is therefore also counted without it."}], "members": [{"member": "4H-SiC, at a surface C atom", "r²SCAN+rVV10": 1.6, "CCSD(T) on a cluster": 1.97, "HSE06-D3(BJ)": 1.87, "rev-vdW-DF2": 1.68, "RPBE": 1.89, "ωB97M-V": 2.09}, {"member": "GaN, at a surface N atom, with one top atom in four uncovered", "r²SCAN+rVV10": 0.89, "HSE06-D3(BJ)": 1.02, "rev-vdW-DF2": 0.85, "RPBE": 0.79, "ωB97M-V": 1.16}, {"member": "InN, at a surface N atom, with one top atom in four uncovered", "r²SCAN+rVV10": 1.84, "HSE06-D3(BJ)": 2.02, "rev-vdW-DF2": 1.74, "RPBE": 1.91}], "agreement": {"margin": 0.03, "all methods but CCSD(T) on a cluster and RPBE": {"on_each_member's_sign": {"agree": 3, "disagree": 0}, "on_each_pair's_order": {"agree": 3, "disagree": 0}}, "all methods": {"on_each_member's_sign": {"agree": 3, "disagree": 0}, "on_each_pair's_order": {"agree": 2, "disagree": 0, "too_close_to_tell": 1}}, "HSE06-D3(BJ) against r²SCAN+rVV10": {"on_each_member's_sign": {"agree": 3, "disagree": 0}, "on_each_pair's_order": {"agree": 3, "disagree": 0}, "mean_difference": 0.193, "mean_absolute_difference_as_percent_of_the_mean_size": 13.4, "mean_absolute_difference_in_changes_between_members_as_percent_of_their_mean_size": 14.7}, "rev-vdW-DF2 against r²SCAN+rVV10": {"on_each_member's_sign": {"agree": 3, "disagree": 0}, "on_each_pair's_order": {"agree": 3, "disagree": 0}, "mean_difference": -0.02, "mean_absolute_difference_as_percent_of_the_mean_size": 5.1, "mean_absolute_difference_in_changes_between_members_as_percent_of_their_mean_size": 18.9}, "ωB97M-V against r²SCAN+rVV10": {"on_each_member's_sign": {"agree": 2, "disagree": 0}, "on_each_pair's_order": {"agree": 1, "disagree": 0}, "mean_difference": 0.38, "mean_absolute_difference_as_percent_of_the_mean_size": 30.5, "mean_absolute_difference_in_changes_between_members_as_percent_of_their_mean_size": 31.0}, "RPBE against r²SCAN+rVV10": {"on_each_member's_sign": {"agree": 3, "disagree": 0}, "on_each_pair's_order": {"agree": 2, "disagree": 0, "too_close_to_tell": 1}, "mean_difference": 0.0867, "mean_absolute_difference_as_percent_of_the_mean_size": 10.6, "mean_absolute_difference_in_changes_between_members_as_percent_of_their_mean_size": 41.1}}}, {"quantity": "the largest rise on the whole way from the reactants to the products, any desorption included, in eV", "methods_and_checks": [{"for": ["4H-SiC, at a surface C atom"], "about": "Plane-wave PAW DFT on slabs in the DFT code, with no zero-point terms. A learned potential proposed the structures, r²SCAN+rVV10 converged them, and any other method is a single point on those. This sort of step hasn't been checked against measurements. Where 17 of our saddles' energies from the gas were set against experiments, mostly for small molecules on silicon and metals, r²SCAN+rVV10 was off by 0.38 eV on average (70% of their mean size), and too low in 16. On the same structures the error was 0.30 eV (55%) in rev-vdW-DF2, 0.28 eV (51%) in RPBE. RPBE has no dispersion term, so can put a state that dispersion binds, as it does a large adsorbed molecule, far too high. The methods' agreement is therefore also counted without it. A value “on a cluster” is a hybrid's on the slab, corrected to the named method on a cluster that is cut from it, and so isn't independent of that hybrid's."}, {"for": ["GaN, at a surface N atom, with one top atom in four uncovered", "InN, at a surface N atom, with one top atom in four uncovered"], "about": "Plane-wave PAW DFT on slabs in the DFT code, with no zero-point terms. A learned potential proposed the structures, r²SCAN+rVV10 converged them, and any other method is a single point on those. This sort of step hasn't been checked against measurements. Where 17 of our saddles' energies from the gas were set against experiments, mostly for small molecules on silicon and metals, r²SCAN+rVV10 was off by 0.38 eV on average (70% of their mean size), and too low in 16. On the same structures the error was 0.30 eV (55%) in rev-vdW-DF2, 0.28 eV (51%) in RPBE. RPBE has no dispersion term, so can put a state that dispersion binds, as it does a large adsorbed molecule, far too high. The methods' agreement is therefore also counted without it."}], "members": [{"member": "4H-SiC, at a surface C atom", "r²SCAN+rVV10": 1.6, "CCSD(T) on a cluster": 1.97, "HSE06-D3(BJ)": 1.87, "rev-vdW-DF2": 1.68, "RPBE": 2.02, "ωB97M-V": 2.09}, {"member": "GaN, at a surface N atom, with one top atom in four uncovered", "r²SCAN+rVV10": 0.89, "HSE06-D3(BJ)": 1.02, "rev-vdW-DF2": 0.85, "RPBE": 0.79, "ωB97M-V": 1.16}, {"member": "InN, at a surface N atom, with one top atom in four uncovered", "r²SCAN+rVV10": 1.84, "HSE06-D3(BJ)": 2.02, "rev-vdW-DF2": 1.74, "RPBE": 1.91}], "agreement": {"margin": 0.03, "all methods but CCSD(T) on a cluster and RPBE": {"on_each_member's_sign": {"agree": 3, "disagree": 0}, "on_each_pair's_order": {"agree": 3, "disagree": 0}}, "all methods": {"on_each_member's_sign": {"agree": 3, "disagree": 0}, "on_each_pair's_order": {"agree": 2, "disagree": 1}}, "HSE06-D3(BJ) against r²SCAN+rVV10": {"on_each_member's_sign": {"agree": 3, "disagree": 0}, "on_each_pair's_order": {"agree": 3, "disagree": 0}, "mean_difference": 0.193, "mean_absolute_difference_as_percent_of_the_mean_size": 13.4, "mean_absolute_difference_in_changes_between_members_as_percent_of_their_mean_size": 14.7}, "rev-vdW-DF2 against r²SCAN+rVV10": {"on_each_member's_sign": {"agree": 3, "disagree": 0}, "on_each_pair's_order": {"agree": 3, "disagree": 0}, "mean_difference": -0.02, "mean_absolute_difference_as_percent_of_the_mean_size": 5.1, "mean_absolute_difference_in_changes_between_members_as_percent_of_their_mean_size": 18.9}, "ωB97M-V against r²SCAN+rVV10": {"on_each_member's_sign": {"agree": 2, "disagree": 0}, "on_each_pair's_order": {"agree": 1, "disagree": 0}, "mean_difference": 0.38, "mean_absolute_difference_as_percent_of_the_mean_size": 30.5, "mean_absolute_difference_in_changes_between_members_as_percent_of_their_mean_size": 31.0}, "RPBE against r²SCAN+rVV10": {"on_each_member's_sign": {"agree": 3, "disagree": 0}, "on_each_pair's_order": {"agree": 2, "disagree": 1}, "mean_difference": 0.13, "mean_absolute_difference_as_percent_of_the_mean_size": 13.6, "mean_absolute_difference_in_changes_between_members_as_percent_of_their_mean_size": 54.7}}}, {"quantity": "the saddle's energy from the gas, in eV", "methods_and_checks": [{"for": ["4H-SiC, at a surface C atom"], "about": "Plane-wave PAW DFT on slabs in the DFT code, with no zero-point terms. A learned potential proposed the structures, r²SCAN+rVV10 converged them, and any other method is a single point on those. This sort of step hasn't been checked against measurements. Where 17 of our saddles' energies from the gas were set against experiments, mostly for small molecules on silicon and metals, r²SCAN+rVV10 was off by 0.38 eV on average (70% of their mean size), and too low in 16. On the same structures the error was 0.30 eV (55%) in rev-vdW-DF2, 0.28 eV (51%) in RPBE. RPBE has no dispersion term, so can put a state that dispersion binds, as it does a large adsorbed molecule, far too high. The methods' agreement is therefore also counted without it. A value “on a cluster” is a hybrid's on the slab, corrected to the named method on a cluster that is cut from it, and so isn't independent of that hybrid's."}, {"for": ["GaN, at a surface N atom, with one top atom in four uncovered", "InN, at a surface N atom, with one top atom in four uncovered"], "about": "Plane-wave PAW DFT on slabs in the DFT code, with no zero-point terms. A learned potential proposed the structures, r²SCAN+rVV10 converged them, and any other method is a single point on those. This sort of step hasn't been checked against measurements. Where 17 of our saddles' energies from the gas were set against experiments, mostly for small molecules on silicon and metals, r²SCAN+rVV10 was off by 0.38 eV on average (70% of their mean size), and too low in 16. On the same structures the error was 0.30 eV (55%) in rev-vdW-DF2, 0.28 eV (51%) in RPBE. RPBE has no dispersion term, so can put a state that dispersion binds, as it does a large adsorbed molecule, far too high. The methods' agreement is therefore also counted without it."}], "members": [{"member": "4H-SiC, at a surface C atom", "r²SCAN+rVV10": 1.35, "CCSD(T) on a cluster": 1.69, "HSE06-D3(BJ)": 1.43, "rev-vdW-DF2": 1.43, "RPBE": 2.02, "ωB97M-V": 1.8}, {"member": "GaN, at a surface N atom, with one top atom in four uncovered", "r²SCAN+rVV10": -0.89, "HSE06-D3(BJ)": -0.83, "rev-vdW-DF2": -0.71, "RPBE": -0.12, "ωB97M-V": -0.44}, {"member": "InN, at a surface N atom, with one top atom in four uncovered", "r²SCAN+rVV10": -0.97, "HSE06-D3(BJ)": -0.68, "rev-vdW-DF2": -0.83, "RPBE": -0.28}], "agreement": {"margin": 0.03, "all methods but CCSD(T) on a cluster and RPBE": {"on_each_member's_sign": {"agree": 3, "disagree": 0}, "on_each_pair's_order": {"agree": 2, "disagree": 1}}, "all methods": {"on_each_member's_sign": {"agree": 3, "disagree": 0}, "on_each_pair's_order": {"agree": 2, "disagree": 1}}, "HSE06-D3(BJ) against r²SCAN+rVV10": {"on_each_member's_sign": {"agree": 3, "disagree": 0}, "on_each_pair's_order": {"agree": 2, "disagree": 1}, "mean_difference": 0.143, "mean_absolute_difference_as_percent_of_the_mean_size": 13.4, "mean_absolute_difference_in_changes_between_members_as_percent_of_their_mean_size": 9.9}, "rev-vdW-DF2 against r²SCAN+rVV10": {"on_each_member's_sign": {"agree": 3, "disagree": 0}, "on_each_pair's_order": {"agree": 3, "disagree": 0}, "mean_difference": 0.133, "mean_absolute_difference_as_percent_of_the_mean_size": 12.5, "mean_absolute_difference_in_changes_between_members_as_percent_of_their_mean_size": 4.3}, "ωB97M-V against r²SCAN+rVV10": {"on_each_member's_sign": {"agree": 2, "disagree": 0}, "on_each_pair's_order": {"agree": 1, "disagree": 0}, "mean_difference": 0.45, "mean_absolute_difference_as_percent_of_the_mean_size": 40.2, "mean_absolute_difference_in_changes_between_members_as_percent_of_their_mean_size": 0.0}, "RPBE against r²SCAN+rVV10": {"on_each_member's_sign": {"agree": 3, "disagree": 0}, "on_each_pair's_order": {"agree": 3, "disagree": 0}, "mean_difference": 0.71, "mean_absolute_difference_as_percent_of_the_mean_size": 66.4, "mean_absolute_difference_in_changes_between_members_as_percent_of_their_mean_size": 4.3}}}, {"quantity": "the adsorption energy, in eV", "methods_and_checks": [{"for": ["4H-SiC, at a surface C atom"], "about": "Plane-wave PAW DFT on slabs in the DFT code, with no zero-point terms. A learned potential proposed the structures, r²SCAN+rVV10 converged them, and any other method is a single point on those. This sort of step hasn't been checked against measurements. Where 17 of our saddles' energies from the gas were set against experiments, mostly for small molecules on silicon and metals, r²SCAN+rVV10 was off by 0.38 eV on average (70% of their mean size), and too low in 16. On the same structures the error was 0.30 eV (55%) in rev-vdW-DF2, 0.28 eV (51%) in RPBE. RPBE has no dispersion term, so can put a state that dispersion binds, as it does a large adsorbed molecule, far too high. The methods' agreement is therefore also counted without it. A value “on a cluster” is a hybrid's on the slab, corrected to the named method on a cluster that is cut from it, and so isn't independent of that hybrid's."}, {"for": ["GaN, at a surface N atom, with one top atom in four uncovered", "InN, at a surface N atom, with one top atom in four uncovered"], "about": "Plane-wave PAW DFT on slabs in the DFT code, with no zero-point terms. A learned potential proposed the structures, r²SCAN+rVV10 converged them, and any other method is a single point on those. This sort of step hasn't been checked against measurements. Where 17 of our saddles' energies from the gas were set against experiments, mostly for small molecules on silicon and metals, r²SCAN+rVV10 was off by 0.38 eV on average (70% of their mean size), and too low in 16. On the same structures the error was 0.30 eV (55%) in rev-vdW-DF2, 0.28 eV (51%) in RPBE. RPBE has no dispersion term, so can put a state that dispersion binds, as it does a large adsorbed molecule, far too high. The methods' agreement is therefore also counted without it."}], "members": [{"member": "4H-SiC, at a surface C atom", "r²SCAN+rVV10": -0.26, "CCSD(T) on a cluster": -0.28, "HSE06-D3(BJ)": -0.44, "rev-vdW-DF2": -0.26, "RPBE": 0.12, "ωB97M-V": -0.29}, {"member": "GaN, at a surface N atom, with one top atom in four uncovered", "r²SCAN+rVV10": -1.79, "HSE06-D3(BJ)": -1.85, "rev-vdW-DF2": -1.56, "RPBE": -0.92, "ωB97M-V": -1.61}, {"member": "InN, at a surface N atom, with one top atom in four uncovered", "note": "In its adsorbed state a bond of the surface's own has already changed.", "r²SCAN+rVV10": -2.81, "HSE06-D3(BJ)": -2.7, "rev-vdW-DF2": -2.57, "RPBE": -2.19}], "agreement": {"margin": 0.03, "all methods but CCSD(T) on a cluster and RPBE": {"on_each_member's_sign": {"agree": 3, "disagree": 0}, "on_each_pair's_order": {"agree": 3, "disagree": 0}}, "all methods": {"on_each_member's_sign": {"agree": 2, "disagree": 1}, "on_each_pair's_order": {"agree": 3, "disagree": 0}}, "HSE06-D3(BJ) against r²SCAN+rVV10": {"on_each_member's_sign": {"agree": 3, "disagree": 0}, "on_each_pair's_order": {"agree": 3, "disagree": 0}, "mean_difference": -0.0433, "mean_absolute_difference_as_percent_of_the_mean_size": 7.2, "mean_absolute_difference_in_changes_between_members_as_percent_of_their_mean_size": 11.4}, "rev-vdW-DF2 against r²SCAN+rVV10": {"on_each_member's_sign": {"agree": 3, "disagree": 0}, "on_each_pair's_order": {"agree": 3, "disagree": 0}, "mean_difference": 0.157, "mean_absolute_difference_as_percent_of_the_mean_size": 9.7, "mean_absolute_difference_in_changes_between_members_as_percent_of_their_mean_size": 9.4}, "ωB97M-V against r²SCAN+rVV10": {"on_each_member's_sign": {"agree": 2, "disagree": 0}, "on_each_pair's_order": {"agree": 1, "disagree": 0}, "mean_difference": 0.075, "mean_absolute_difference_as_percent_of_the_mean_size": 10.2, "mean_absolute_difference_in_changes_between_members_as_percent_of_their_mean_size": 13.7}, "RPBE against r²SCAN+rVV10": {"on_each_member's_sign": {"agree": 2, "disagree": 1}, "on_each_pair's_order": {"agree": 3, "disagree": 0}, "mean_difference": 0.623, "mean_absolute_difference_as_percent_of_the_mean_size": 38.5, "mean_absolute_difference_in_changes_between_members_as_percent_of_their_mean_size": 19.2}}}, {"quantity": "the reaction energy, in eV", "methods_and_checks": [{"for": ["4H-SiC, at a surface C atom"], "about": "Plane-wave PAW DFT on slabs in the DFT code, with no zero-point terms. A learned potential proposed the structures, r²SCAN+rVV10 converged them, and any other method is a single point on those. This sort of step hasn't been checked against measurements. Where 17 of our saddles' energies from the gas were set against experiments, mostly for small molecules on silicon and metals, r²SCAN+rVV10 was off by 0.38 eV on average (70% of their mean size), and too low in 16. On the same structures the error was 0.30 eV (55%) in rev-vdW-DF2, 0.28 eV (51%) in RPBE. RPBE has no dispersion term, so can put a state that dispersion binds, as it does a large adsorbed molecule, far too high. The methods' agreement is therefore also counted without it. A value “on a cluster” is a hybrid's on the slab, corrected to the named method on a cluster that is cut from it, and so isn't independent of that hybrid's."}, {"for": ["GaN, at a surface N atom, with one top atom in four uncovered", "InN, at a surface N atom, with one top atom in four uncovered"], "about": "Plane-wave PAW DFT on slabs in the DFT code, with no zero-point terms. A learned potential proposed the structures, r²SCAN+rVV10 converged them, and any other method is a single point on those. This sort of step hasn't been checked against measurements. Where 17 of our saddles' energies from the gas were set against experiments, mostly for small molecules on silicon and metals, r²SCAN+rVV10 was off by 0.38 eV on average (70% of their mean size), and too low in 16. On the same structures the error was 0.30 eV (55%) in rev-vdW-DF2, 0.28 eV (51%) in RPBE. RPBE has no dispersion term, so can put a state that dispersion binds, as it does a large adsorbed molecule, far too high. The methods' agreement is therefore also counted without it."}], "members": [{"member": "4H-SiC, at a surface C atom", "r²SCAN+rVV10": -1.88, "CCSD(T) on a cluster": -1.71, "HSE06-D3(BJ)": -1.87, "rev-vdW-DF2": -1.58, "RPBE": -1.05, "ωB97M-V": -1.69}, {"member": "GaN, at a surface N atom, with one top atom in four uncovered", "r²SCAN+rVV10": -3.03, "HSE06-D3(BJ)": -2.98, "rev-vdW-DF2": -2.65, "RPBE": -2.1, "ωB97M-V": -2.77}, {"member": "InN, at a surface N atom, with one top atom in four uncovered", "r²SCAN+rVV10": -2.95, "HSE06-D3(BJ)": -2.81, "rev-vdW-DF2": -2.55, "RPBE": -1.99}], "agreement": {"margin": 0.03, "all methods but CCSD(T) on a cluster and RPBE": {"on_each_member's_sign": {"agree": 3, "disagree": 0}, "on_each_pair's_order": {"agree": 3, "disagree": 0}}, "all methods": {"on_each_member's_sign": {"agree": 3, "disagree": 0}, "on_each_pair's_order": {"agree": 3, "disagree": 0}}, "HSE06-D3(BJ) against r²SCAN+rVV10": {"on_each_member's_sign": {"agree": 3, "disagree": 0}, "on_each_pair's_order": {"agree": 3, "disagree": 0}, "mean_difference": 0.0667, "mean_absolute_difference_as_percent_of_the_mean_size": 2.5, "mean_absolute_difference_in_changes_between_members_as_percent_of_their_mean_size": 11.3}, "rev-vdW-DF2 against r²SCAN+rVV10": {"on_each_member's_sign": {"agree": 3, "disagree": 0}, "on_each_pair's_order": {"agree": 3, "disagree": 0}, "mean_difference": 0.36, "mean_absolute_difference_as_percent_of_the_mean_size": 13.7, "mean_absolute_difference_in_changes_between_members_as_percent_of_their_mean_size": 8.7}, "ωB97M-V against r²SCAN+rVV10": {"on_each_member's_sign": {"agree": 2, "disagree": 0}, "on_each_pair's_order": {"agree": 1, "disagree": 0}, "mean_difference": 0.225, "mean_absolute_difference_as_percent_of_the_mean_size": 9.2, "mean_absolute_difference_in_changes_between_members_as_percent_of_their_mean_size": 6.1}, "RPBE against r²SCAN+rVV10": {"on_each_member's_sign": {"agree": 3, "disagree": 0}, "on_each_pair's_order": {"agree": 3, "disagree": 0}, "mean_difference": 0.907, "mean_absolute_difference_as_percent_of_the_mean_size": 34.6, "mean_absolute_difference_in_changes_between_members_as_percent_of_their_mean_size": 11.3}}}]}